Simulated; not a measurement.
{"formula": "HoPS", "space_group": "Pnma", "property": "dielectric response", "method": {"name": "r²SCAN perturbation theory, at 0 K", "program": "our DFT code", "known_error": "In our tests against measurements, in r²SCAN, electronic permittivities of main-group and closed-shell compounds were typically 4% too high (65 crystals), and static ones under 20 were 4% off (85, mostly measured at room temperature), but no tested crystal had 4f in the core without being an oxide."}, "notes": ["In our tests on crystals that have gaps under 1.5 eV and no Pb or Bi, the electronic permittivity was up to 40% off.", "The indices and the reflectance, at normal incidence, hold well below the gap and above the vibrations, and the polarisability is by Clausius and Mossotti's relation. A single permittivity is a mean over directions, and the single index and the reflectance follow from the mean electronic permittivity. The principal indices are listed lowest first, and the birefringence is their spread.", "Tensors have x along a and y in the plane of a and b, and a Born tensor is that of the atom at its site's listed position, with a row for each direction of the field. An element's sites are numbered in the structure's order.", "The listed frequencies are harmonic, at Γ and transverse, with each degenerate set given once. Stability away from Γ wasn't calculated.", "The remaining notes are on the crystal's structure and ground state.", "Ho is calculated as trivalent, with its 4f electrons held in the core, so their moment and levels are left out. Its PAW file is pslibrary's, regenerated with an added f projector that was set by agreement with VASP."], "caution": "Some of these results are doubtful; see the notes after them.", "structure": {"cell": {"a": 5.332, "b": 5.298, "c": 16.621}, "sites": [["Ho", "4c", 0.0126, 0.25, 0.1465], ["Ho", "4c", 0.4853, 0.25, 0.8619], ["P", "8d", 0.2066, 0.5372, 0.9973], ["S", "4c", 0.0091, 0.25, 0.3158], ["S", "4c", 0.4866, 0.25, 0.689]], "relaxed_in": "r²SCAN", "starting_structure": "a calculated one from the Materials Project"}, "values": {"static_permittivity": 18.4, "electronic_permittivity": 11.2, "ionic_permittivity": 7.25, "refractive_index": 3.35, "principal_refractive_indices": [3.083, 3.333, 3.601], "birefringence": 0.518, "reflectance_below_the_gap": 0.291, "electronic_polarisability_Å3_per_formula_unit": 10.8, "static_permittivity_tensor": [[17.9, 0, 0], [0, 22.0, 0], [0, 0, 15.4]], "electronic_permittivity_tensor": [[11.1, 0, 0], [0, 13.0, 0], [0, 0, 9.5]], "born_charges_e": [{"site": "Ho1", "mean": 3.68, "tensor": [[3.28, 0, 0.15], [0, 3.8, 0], [0.28, 0, 3.95]]}, {"site": "Ho2", "mean": 3.57, "tensor": [[3.91, 0, 0.19], [0, 3.51, 0], [0.16, 0, 3.3]]}, {"site": "P", "mean": -1.08, "tensor": [[-0.91, -0.22, -0.11], [-0.75, -0.93, 0], [-0.18, 0.11, -1.4]]}, {"site": "S1", "mean": -2.62, "tensor": [[-2.89, 0, 0.03], [0, -2.7, 0], [0.04, 0, -2.28]]}, {"site": "S2", "mean": -2.47, "tensor": [[-2.47, 0, 0.02], [0, -2.76, 0], [0.02, 0, -2.18]]}], "infrared_active_frequencies_cm-1": [57, 87, 89, 92, 103, 115, 115, 116, 124, 125, 134, 205, 220, 232, 238, 241, 247, 249, 261, 263, 272, 273, 305, 311, 394, 395], "permittivity_that_each_adds": [0.0, 0.07, 0.0, 0.0, 1.4, 0.13, 0.06, 0.04, 0.58, 0.01, 0.0, 1.85, 1.18, 0.01, 1.45, 0.01, 0.02, 0.02, 0.33, 0.06, 0.0, 0.02, 0.0, 0.01, 0.0, 0.0], "other_optical_frequencies_cm-1": [44, 45, 58, 73, 74, 86, 89, 98, 102, 110, 110, 114, 117, 120, 132, 134, 219, 226, 235, 236, 239, 245, 246, 246, 252, 252, 255, 258, 263, 267, 272, 272, 277, 285, 285, 306, 310, 362, 362, 394, 394, 414, 414], "highest_polar_longitudinal_frequency_cm-1": 395}, "ground_state": {"method": "r²SCAN", "program": "our DFT code", "energy_above_hull_meV_per_atom": 0, "magnetic_order_without_4f_moments": "none"}, "notes_on_the_results": {"notes": ["The least direct gap is only 0.44 eV in r²SCAN, whose gaps are usually too narrow, so the electronic permittivity and the figures that grow with it may be too large. In our tests r²SCAN's ε∞ was 7% above measurement in GaAs, but 29% in Cu₂O, whose band edge has d states.", "Of the 7.25 that the ions add to the mean permittivity, 1.85 comes from the vibration at 205 cm⁻¹ (kinetic energy 39% P, 34% S and 28% Ho), 1.45 from that at 238 cm⁻¹ (83% S and 15% Ho) and 1.40 from that at 103 cm⁻¹ (81% P and 19% Ho). The polar vibrations' mean frequency, weighted by what each adds and taken over inverse squares, is 158 cm⁻¹.", "The lowest optical vibration's kinetic energy is 84% Ho and 15% S, and the highest one's 100% P.", "The structure's symmetry forbids piezoelectricity.", "The remaining notes are on the crystal's structure and ground state.", "In r²SCAN, a gap as narrow as this crystal's is often half the real one, or less."]}, "run_times": {"this_property": ["Our DFT code, r²SCAN DFPT Γ-point phonons, permittivity and Born charges with their ground state (24 atoms, 100 k-points, 1,536-point k-mesh for the field's response in a reduced basis): 58 min on 16 vCPUs (Intel Xeon)."]}}